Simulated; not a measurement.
{"formula": "Ba2IF3", "space_group": "P-3m1", "property": "electric field gradients and quadrupole couplings", "method": {"name": "r²SCAN", "program": "dft", "known_error": "In our tests on 74 crystals, 83 quadrupole couplings of various elements lay typically 10% from the measured ones, and within 25% four times in five, though small ones can be far off."}, "notes": ["The gradients are for atoms at rest. Vzz is the tensor's principal value of largest size. A coupling is the size of eQVzz/h, for the isotope's tabulated quadrupole moment Q (Stone, IAEA, INDC(NDS)-0833, 2021). A site's number counts its element's sites in the structure's order.", "Spin–orbit coupling is left out, which can move the gradients at and beside I. In our tests it moved some heavy elements' by next to nothing, and Bi's in Bi₂Se₃ by over half.", "The remaining notes are on the crystal's structure and ground state.", "The gap of a halide in r²SCAN is typically 25 to 35% too narrow, by our tests.", "With spin–orbit coupling a gap in r²SCAN is usually too narrow, so it needn't be nearer the real one than the gap without."], "structure": {"cell": {"a": 4.491, "c": 8.164}, "sites": [["Ba", "2d", "1/3", "2/3", 0.3201], ["I", "1a", 0, 0, 0], ["F", "1b", 0, 0, 0.5], ["F", "2d", "1/3", "2/3", 0.6474]], "relaxed_in": "r²SCAN", "starting_structure": "a calculated one from the Open Quantum Materials Database"}, "values": {"sites": {"Ba": {"Vzz_1e21_V_per_m2": 7.84, "asymmetry": 0.0, "isotope": "137Ba", "quadrupole_coupling_size_MHz": 44.8, "highest_NQR_line_MHz": 22.4}, "I": {"Vzz_1e21_V_per_m2": 6.81, "asymmetry": 0.0, "Vzz_axis": "along c", "isotope": "127I", "quadrupole_coupling_size_MHz": 113, "highest_NQR_line_MHz": 34.0}, "F1": {"Vzz_1e21_V_per_m2": 0.3, "asymmetry": 0.0}, "F2": {"Vzz_1e21_V_per_m2": 0.46, "asymmetry": 0.0}}}, "ground_state": {"method": "r²SCAN", "program": "dft", "energy_above_hull_meV_per_atom": 22, "magnetic_order": "none"}, "notes_on_the_results": {"notes": ["By Löwdin's projections, I's p orbital along the axis of Vzz holds 1.74 electrons, and the two across it 1.81 each on average. These counts move charge from anions to cations, so they compare only between sites with like neighbours, and to about 0.03 electron. In our tests an imbalance of under 0.2 electron followed the gradient poorly."]}, "run_times": {"this_property": ["r²SCAN single point with electric field gradients (6 atoms, 375 k-points): 8 s on 4 vCPUs (Intel Xeon).", "r²SCAN single point (6 atoms, 375 k-points): 12 s on 4 vCPUs (Intel Xeon).", "Together these used 80 vCPU-seconds."]}}